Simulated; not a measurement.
{"formula": "ZnSb", "space_group": "Pbca", "property": "point defect", "of": {"defect": "N on Sb's site"}, "method": {"name": "HSE06 supercell at one k-point, with the atoms held where r²SCAN left them after a search in PBEsol, and corrected for its size", "program": "VASP 6.6.1, with our DFT code for the band gap and the permittivities, our DFT code for the step to the valence-band top, and pydefect 0.10.1 for the correction", "known_error": "This sort of defect wasn't checked systematically, but donors' levels deeper than 0.1 eV were 0.3 eV from measured ones on average, and anion vacancies' 0.5 eV. Any check of this hybrid's levels against measurement, here or in the notes, used r²SCAN's step from the supercell's highest filled level to the valence-band top. None was repeated with the hybrid's own step, which is used here. That step is calculated in our DFT code, and is taken to be the same in VASP."}, "notes": ["Charges from +2 to −4 were calculated, in a supercell of 48 atoms whose images lie 9.9 Å apart. There, at one mean-value k-point, away from Γ, VASP relaxed 25 defect structures with PBEsol, and then, with r²SCAN, the best at each charge that the defect held. A relaxation stops, often at its first step in the second functional, once it is predicted to gain under 4 meV more in the first or 8 meV in the second, and that gain is counted. One that runs out of steps may have up to 50 meV left. The size correction (after Kumagai and Oba) uses a static permittivity of 24 to 30 by axis.", "An electron that might trap itself beside it wasn't sought. Only the nearest neighbours are listed, so longer bonds may be left out."], "caution": "Some of these results are doubtful; see the notes after them.", "structure": {"cell": {"a": 6.218, "b": 7.732, "c": 8.136}, "sites": [["Zn", "8c", 0.0366, 0.1041, 0.1267], ["Sb", "8c", 0.1416, 0.5832, 0.8913]], "relaxed_in": "r²SCAN", "starting_structure": "a measured one from the Crystallography Open Database"}, "values": {"host_band_gap_eV": 0.62, "stable_charges": [0, -2], "transition_levels": [{"charges": "0/-2", "above_valence_band_eV": 0.29, "below_conduction_band_eV": 0.33}]}, "ground_state": {"method": "r²SCAN", "program": "our DFT code", "energy_above_hull_meV_per_atom": 1, "magnetic_order": "none"}, "notes_on_the_results": {"notes": ["VASP then ran HSE06 on five of the defect's structures and on the perfect cell, with the atoms held. Those are the states that were stable in r²SCAN or might become so, and the hybrid hasn't tested any other charge. The valence-band top is the perfect cell's highest level, moved by HSE06's own step from its k-point to the true top, and the gap of 0.6 eV is HSE06's by our DFT code. These values leave out spin–orbit coupling, which narrows the ground state's gap by 0.02 eV. The step from the perfect cell's highest filled level to the valence-band top is 0.29 eV, by two HSE06 runs in our DFT code on r²SCAN's structures: the perfect supercell at its one k-point, and the crystal's own cell on a k-mesh. Having only one k-point shifts that level, usually downwards through the exact exchange, and counting the step from it cancels that error.", "As the Fermi level rises through the gap, the defect's charge goes from 0 to −2. (0/−2) lies 0.29 eV above the valence-band top and 0.33 eV below the conduction-band bottom. It takes more than one electron at once (negative U), and there the charge −1 lies 0.24 eV higher. No positive state was found to be stable in the gap.", "Counting from the valence-band top, the study from r²SCAN's energies, in the same gap, has (0/−2) at 0.20 eV.", "At a charge of 0, it has 3 Zn at 2.03 Å and 1 Sb at 2.17 Å, where Sb had 4 Zn at 2.66 to 2.85 Å and 1 Sb at 2.81 Å (of which 1 Zn is now 3.70 Å away), and lies 0.5 Å off the site, and one Zn atom has moved 1.0 Å towards the defect's site. At a charge of −2, it has 4 Zn at 1.95 to 2.00 Å, where Sb had 4 Zn at 2.66 to 2.85 Å and 1 Sb at 2.81 Å (of which 1 Zn is now 3.48 Å away and 1 Sb is now 3.70 Å away), and lies 0.7 Å off the site, and one Zn atom has moved 2.0 Å towards the defect's site.", "Another form of this crystal is 2 meV per atom lower, so this one may be unstable to a distortion that this supercell can't hold.", "The remaining notes are on the crystal's structure and ground state.", "In r²SCAN, a gap as narrow as this crystal's is often half the real one, or less."]}, "run_times": {"this_property": ["Our DFT code, r²SCAN single point (16 atoms, 24 k-points): 13 s on 4 vCPUs (AMD EPYC).", "Our DFT code, HSE06 single point with band energies (16 atoms, 54 k-points, bands at 8 k-points): 8.9 min on 16 vCPUs (AMD EPYC).", "Our DFT code, r²SCAN single point with band energies (16 atoms, 54 k-points, bands at 4 k-points): 18 s on 4 vCPUs (AMD EPYC).", "Our DFT code, r²SCAN DFPT Γ-point phonons, permittivity and Born charges with their ground state (16 atoms, 96 k-points, 8×8×8 k-mesh for the density and further k-points of its own for the field's response): 6.2 min on 16 vCPUs (AMD EPYC).", "pydefect, finite-size charge corrections, 29 runs: 2 to 3 s each on 4 vCPUs, summing to 64 s.", "Our DFT code, HSE06 single point of the perfect supercell for the step to the valence-band top (48 atoms, 1 k-point): 22 s on 16 vCPUs (Intel Xeon).", "Our DFT code, HSE06 single point with band edges for the step to the valence-band top (16 atoms, 48 k-points): 15 s on 16 vCPUs (Intel Xeon).", "Its runs, timed or not, include those on the perfect crystal, and the semilocal search for the defect's structures."]}}